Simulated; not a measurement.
{"formula": "RbSrMgBr5", "space_group": "C2/c", "property": "relaxed structure and formation energy", "method": {"name": "r²SCAN+rVV10", "program": "dft"}, "notes": ["A learned potential took the relaxation's first steps, and DFT finished it. No distortion of lower symmetry was looked for, except any that an order of spins or orbitals brings, so the crystal may be unstable against one.", "The hull is built from a list of measured and predicted phases of these elements, in the same method. Most of those were relaxed by a learned potential and then loosely by DFT, which in a few left the potential's cell as it was.", "A label such as Br1 counts that element's sites, in the structure's order.", "The formation energy is relative to bcc Rb, fcc Sr (ferromagnetic in r²SCAN+rVV10, unlike the real metal; the moments lower that metal by about 8 meV per Sr atom), hcp Mg and solid Br₂.", "Our list of phases has no other structure of this formula, so none was compared.", "The gap of a halide in r²SCAN+rVV10 is typically 25 to 35% too narrow, by our tests."], "structure": {"cell": {"a": 9.553, "b": 13.034, "c": 10.387, "beta": 112.65}, "sites": [["Rb", "4e", 0, 0.3551, 0.25], ["Sr", "4a", 0, 0, 0], ["Mg", "4e", 0, 0.6841, 0.25], ["Br", "4e", 0, 0.1017, 0.25], ["Br", "8f", 0.1279, 0.209, 0.6287], ["Br", "8f", 0.1722, 0.4288, 0.9427]], "relaxed_in": "r²SCAN+rVV10", "before_relaxation": {"source": "a calculated one from the Alexandria database", "space_group": "C2/c", "cell": {"a": 9.9, "b": 13.205, "c": 10.908, "beta": 113.79}, "sites": [["Rb", "4e", 0, 0.3488, 0.25], ["Sr", "4a", 0, 0, 0], ["Mg", "4e", 0, 0.6858, 0.25], ["Br", "4e", 0, 0.0926, 0.25], ["Br", "8f", 0.1211, 0.2089, 0.6294], ["Br", "8f", 0.1756, 0.4312, 0.9278]]}}, "values": {"formation_energy_eV_per_atom": -1.995, "energy_above_hull_meV_per_atom": 76, "cohesive_energy_eV_per_atom": 3.49, "band_gap_eV": 4.87, "gap_is_direct": true, "least_direct_gap_eV": 4.87, "density_g_per_cm3": 3.32, "volume_Å3_per_atom": 37.3, "magnetic_order": "none", "dimensions_of_bonding": 3, "is_polar": false, "nearest_neighbours_Å": {"Mg–Br": 2.49, "Sr–Br": 2.92, "Rb–Br": 3.3}, "neighbours": {"Rb": "9 Br (5 at 3.30 to 3.48 and 4 at 4.11 to 4.23 Å)", "Sr": "6 Br (2 at 2.92, 2 at 3.07 and 2 at 3.10 Å) [SrBr₆ octahedron, angles 81 to 99°]", "Mg": "4 Br (2 at 2.49 and 2 at 2.52 Å) [MgBr₄ tetrahedron, angles 103 to 116°]", "Br1": "2 Sr at 2.92 Å (126° apart) and 1 Rb at 3.30 Å", "Br2": "1 Mg at 2.49 Å, 1 Sr at 3.07 Å and 2 Rb at 3.39 and 4.11 Å", "Br3": "1 Mg at 2.52 Å, 1 Sr at 3.10 Å and 2 Rb at 3.48 and 4.23 Å"}, "lowest_mixture_of_other_formulas": [{"formula": "RbSr2Br5", "space_group": "P2_1/c", "share_of_atoms": 0.5, "formation_energy_eV_per_atom": -2.347, "structure_is_from": "the Materials Project"}, {"formula": "RbMgBr3", "space_group": "P6_3/mmc", "share_of_atoms": 0.312, "formation_energy_eV_per_atom": -1.848, "structure_is_by_analogy": true}, {"formula": "MgBr2", "space_group": "P-3m1", "share_of_atoms": 0.188, "formation_energy_eV_per_atom": -1.71, "structure_is_from": "the Materials Project"}], "energy_above_that_mixture_meV_per_atom": 76}, "notes_on_the_results": {"notes": ["Through its 6 Br, Sr shares corners with 2 Sr (Sr–Br–Sr 126°) and 4 Mg. Through its 4 Br, Mg shares corners with 4 Sr. That count leaves out Rb.", "No moments survive from a start with parallel spins.", "The band gap is direct, at Γ."], "on_the_method": {"known_error": "On compounds with a large volume per atom in our tests, it missed measured formation enthalpies by 0.06 eV per atom and volumes by 1.7% on average. Its competing phases and elements may have used any of our builds. Put on one zero, their energies agreed within 0.13 meV per atom in nine of ten, but about one magnetic run in fifty ended in another state."}}, "run_times": {"relaxation_and_ground_state": ["The learned potential PET-MAD, first guess at the structure, which DFT may not use (16 atoms): 16 s on 4 vCPUs (AMD EPYC).", "r²SCAN+rVV10 single point (16 atoms, 18 k-points, spin-polarised): 7 s on 16 vCPUs (AMD EPYC).", "r²SCAN+rVV10 relaxation, 2 runs (16 atoms): 10 s (18 k-points, 6 steps) and 22 s (84 k-points, 2 steps) on 16 vCPUs (Intel Xeon).", "r²SCAN+rVV10 single point with band energies (16 atoms, 18 k-points, bands at 58 k-points): 12 s on 16 vCPUs (AMD EPYC).", "r²SCAN+rVV10 single point with band energies (16 atoms, 18 k-points, bands at 5 k-points): 25 s on 4 vCPUs (Intel Xeon).", "Together these used 16 vCPU-minutes."]}}